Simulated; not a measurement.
{"step": "Ti(CH3)F3* + H* → TiF3* + CH4*", "face": "Al₃Ti(110)", "about": "Part of a network of reactions for the thermal atomic layer deposition of Al3Ti on itself. The slab was cut from the crystal at rev-vdW-DF2's lattice (a = 3.833, c = 8.610 Å), and is 8.1 Å thick, with its lowest 57% of atoms held and Al outermost. In rev-vdW-DF2 it had the lowest surface energy of 23 endings of 9 low-index faces that aren't polar, each in its smallest cell, at chemical potentials midway between those of the film's equilibria with its two neighbouring solids. In rev-vdW-DF2's tests of this slab with Cl, CO and an adatom, a finer k-mesh than the energies' moved an energy of adsorption by up to 0.03 eV (1.9%), a wider cell (where the site was the same) by 0.007 eV (0.5%), and more held layers by 0.07 eV (4.5%), where the percentages are of those energies' mean size.", "method": "Plane-wave PAW DFT in our DFT code. rev-vdW-DF2 made the structures and vibrations, from starts that learned potentials proposed, and r²SCAN+rVV10, optB88-vdW and RPBE are single points on those structures. optB88-vdW is close kin to rev-vdW-DF2, so their agreement shows little, and RPBE has no dispersion, so it binds large fragments too weakly. A star marks what is adsorbed. Each fragment is alone in its cell on a clean face, where a film that grows is crowded and rough. Energies are electronic, with no zero-point energy unless they say so. The slab is Al66Ti18, with its lowest 48 atoms held, in a cell of 1.40 nm² by 25 Å, with a dipole correction. Its k-mesh is 2×2 shifted for structures and 3×3 shifted for energies, which are extrapolated from a Gaussian smearing of 0.2 eV. Each energy had a search for lower electronic states. rev-vdW-DF2's also tested for a magnet, and the other methods have spin only where it found one. Wavenumbers are with the slab held still, so by the reduced mass the stretch of a bond to one of its atoms is too low, by up to about half where that atom is much the lighter. Reactants and products are each at their lowest found, and apart, from runs that aren't among those timed here. Atoms count as bonded within 1.22 times the sum of their covalent radii plus 0.1 Å, and hollows of different stacking aren't told apart.", "search": "The learned potential PET-MAD began 18 scans and 40 guesses with the bonds half made, and refined the lowest, which it also tried at 24 other places. Another learned potential climbed from 32 copies of the lowest tops. DFT tried 1 of the lowest paths, and a lower one may exist. Moves between sites and conformers are taken to be faster than the step. One calculator jumped between all these structures, which is the likely cause of any warning on its trajectory's energy.", "known_errors": ["Against 15 barriers of small molecules on Ru, Rh, Ir and NiAl, derived from measurements (three are those of functionals that match molecular beams, one of them RPBE), the mean absolute error was 0.41 eV (46% of the mean size) in rev-vdW-DF2, 0.50 (55%) in r²SCAN+rVV10, 0.35 (39%) in optB88-vdW and 0.16 (18%) in RPBE. On average rev-vdW-DF2 put the 7 from the gas 0.56 eV (77%) too low, the 5 splittings on the surface 0.29 eV (31%) too low and the 3 recombinations 0.28 eV (22%) too high. In rev-vdW-DF2, 29 differences between them of over 0.2 eV (0.87 on average) were 58% off, and 86% had the right sign. So rev-vdW-DF2 missed our pass mark (0.2 eV and 25%, with differences under 50% off and 85% right in sign). RPBE met it. Trends between faces are barely tested. No measured case had a halogen, a precursor or a large ligand, or was on Mo or a silicide.", "In all 26 whole reactions that were checked against tabulated enthalpies (of metal halides, carbonyls and RuO₄), all four methods put the way from the gaseous precursor to the film too far uphill, by a mean 1.6 to 1.9 eV a molecule (47% to 57% of the mean size). Their spread doesn't show this error, and how it's shared among the steps is unknown.", "A random 162 steps were searched again on PET-MAD alone, about three times as hard and from another seed. In rev-vdW-DF2 its top was over 0.1 eV lower (about 14% of a typical barrier) in 24, and that much higher in 11. Only 10 of the lower ones were converged saddles that lead to the products, and those were at most 0.5 eV lower.", "As a test of the program alone, VASP made r²SCAN+rVV10 single points on the same structures for 1099 steps of smaller fragments without spin. Its barriers differed from our DFT code's by a mean 0.004 eV (0.6% of their mean size), and by at most 0.03."], "outcome": "The top is a saddle that was converged on DFT's forces, with a negative curvature along its mode. DFT relaxations from its two sides gave the structures before and after it. Those could stop at 0.05 eV/Å, so either may be a shelf and no true minimum.", "top_above_the_reactants_eV": {"rev-vdW-DF2": 0.92, "r²SCAN+rVV10": 0.95, "optB88-vdW": 0.91, "RPBE": 0.68, "range": "0.27 eV, 31% of their mean size (0.04 eV without RPBE)"}, "reaction_energy_eV": {"rev-vdW-DF2": 0.14, "r²SCAN+rVV10": 0.1, "optB88-vdW": 0.12, "RPBE": -0.3, "range": "0.44 eV, 267% of their mean size (0.04 eV without RPBE)", "signs": "differ, but only by RPBE's"}, "rates": {"about": "By transition-state theory, at kT/h over the highest in free energy of the top and the two sides, with no tunnelling, diffusion or count of equivalent paths. Where two fragments meet, a constant is per site, and is to be multiplied by both coverages. The adsorbate's atoms vibrate harmonically on a rigid slab, with imaginary modes and those under 50 cm⁻¹ raised to that, which understates the entropy of what is loosely bound.", "°C": [200, 300, 400], "forward": {"rev-vdW-DF2_zero_point_change_to_the_top_eV": -0.02, "rev-vdW-DF2_prefactor_over_the_top_at_300_°C_per_s": "3.8e+13", "log10_rate_constant_per_s": {"rev-vdW-DF2": [3.9, 5.6, 6.9], "r²SCAN+rVV10": [3.6, 5.4, 6.6], "optB88-vdW": [4.0, 5.7, 6.9], "RPBE": [6.4, 7.7, 8.7], "range": [2.8, 2.3, 2.1], "range_without_RPBE": [0.4, 0.3, 0.3]}}, "backward": {"rev-vdW-DF2_zero_point_change_to_the_top_eV": -0.11, "rev-vdW-DF2_prefactor_over_the_top_at_300_°C_per_s": "1.9e+10", "log10_rate_constant_per_s": {"rev-vdW-DF2": [3.2, 4.4, 5.3], "r²SCAN+rVV10": [2.5, 3.8, 4.8], "optB88-vdW": [3.1, 4.3, 5.2], "RPBE": [1.1, 2.7, 3.8], "range": [2.1, 1.7, 1.5], "range_without_RPBE": [0.7, 0.6, 0.5]}}}, "in_rev-vdW-DF2": {"apart": {"Ti(CH3)F3*": "Ti to 4 Al and 1 Ti; C to 1 Al; F to 1 Al (×3)", "H*": "H to 2 Al and 1 Ti", "TiF3*": "Ti to 4 Al and 1 Ti; F to 1 Al (×3)", "CH4*": "no bond to the slab"}, "along_the_path": {"before": {"eV_against_the_top_on_the_structures_mesh": -0.3, "parting_Ti1–C2_Å": 2.12, "forming_C2–H9_Å": 2.21, "bonded": "Ti to 4 Al and 1 Ti; F to 1 Al (×3); H to 1 Al"}, "top": {"eV_against_the_top_on_the_structures_mesh": 0.0, "parting_Ti1–C2_Å": 2.25, "forming_C2–H9_Å": 1.51, "bonded": "Ti to 4 Al and 1 Ti; F to 1 Al (×3); H to 1 Al"}, "after": {"eV_against_the_top_on_the_structures_mesh": -0.73, "parting_Ti1–C2_Å": 3.12, "forming_C2–H9_Å": 1.11, "bonded": "Ti to 4 Al and 1 Ti; F to 1 Al (×3)"}}, "at_the_top": {"bonds_to_the_slab_Å": {"Ti1–Al(s)": [2.74, 2.86, 2.92, 3.04], "Ti1–Ti(s)": [2.83], "F6–Al(s)": [1.84], "F7–Al(s)": [1.87], "F8–Al(s)": [1.85], "H9–Al(s)": [1.96]}, "own_bonds_Å": {"Ti1–C2": 2.25, "C2–H3": 1.1, "C2–H4": 1.11, "C2–H5": 1.1, "Ti1–F6": 2.08, "Ti1–F7": 2.0, "Ti1–F8": 2.03, "Ti1–H9": 1.81}, "bader_charge_e": -1.75, "bader_charges_e": {"Ti1": 1.44, "C2": -0.27, "H3": 0.03, "H4": 0.01, "H5": 0.03, "F6": -0.87, "F7": -0.85, "F8": -0.86, "H9": -0.41}, "work_function_eV": {"clean": 4.3, "with_it": 4.32}, "d_band_centre_of_the_bonded_atoms_when_clean_eV": 1.23, "largest_move_of_a_slab_atom_Å": 0.15, "wavenumbers_cm-1": "907i 84 106 114 123 152 173 178 205 220 282 315 337 368 395 435 440 501 799 939 1174 1382 1403 1579 2877 3013 3063", "structure_Å": "Ti1 0.00 0.00 1.49; C2 -1.08 0.77 3.31; H3 -1.05 1.79 3.73; H4 -0.38 0.14 3.89; H5 -2.09 0.36 3.38; F6 1.46 -1.46 1.79; F7 1.45 1.33 1.88; F8 -1.20 -1.60 1.81; H9 -1.11 1.36 1.92; Ti(s) 0.16 -0.12 -1.34; Al(s) -1.23 -2.24 0.08; Al(s) 1.56 1.97 0.13; Al(s) 1.58 -2.20 0.11; Al(s) -1.22 2.01 0.07"}}, "doubts": ["Some of these results are doubtful; see the notes after them."], "notes_on_the_results": {"doubts": ["TiF3* has a moment in r²SCAN+rVV10 that differs from rev-vdW-DF2's by over 2 μB, so that energy may include the slab's own magnetism."]}, "run_times": ["a search for a fragment's poses with the learned potential PET-MAD (92 atoms): 888 s on 16 vCPUs (Intel Xeon).", "a search for a step's saddles with the learned potential PET-MAD (93 atoms): 2,581 s on 16 vCPUs (Intel Xeon).", "rev-vdW-DF2 search for a saddle and its ends in our DFT code, with the learned potential PET-MAD choosing the steps (93 atoms): 737 s on 16 vCPUs (Intel Xeon).", "rev-vdW-DF2 relaxation of a slab in our DFT code (84 atoms): 22 s on 16 vCPUs (AMD EPYC).", "rev-vdW-DF2 single point on a slab in our DFT code, with a search for lower electronic states, 3 runs (84 to 93 atoms): 16 to 408 s each on 16 vCPUs (AMD EPYC, Intel Xeon).", "r²SCAN+rVV10 single point on a slab in our DFT code, with a search for lower electronic states, 2 runs (84 to 93 atoms): 87 to 123 s each on 16 vCPUs (AMD EPYC).", "optB88-vdW single point on a slab in our DFT code, with a search for lower electronic states, 2 runs (84 to 93 atoms): 23 to 221 s each on 16 vCPUs (AMD EPYC, Intel Xeon).", "RPBE single point on a slab in our DFT code, with a search for lower electronic states, 2 runs (84 to 93 atoms): 21 to 31 s each on 16 vCPUs (AMD EPYC).", "searches for saddles and their ends with a learned potential, and not DFT (93 atoms): 17 s on one shared H100.", "rev-vdW-DF2 force constants of an adsorbate by finite differences in our DFT code, 2 runs (93 atoms): 452 to 469 s each on 16 vCPUs (AMD EPYC, Intel Xeon)."]}